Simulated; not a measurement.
{"formula": "TiVC", "space_group": "P3m1", "property": "orbital make-up of the electronic states", "method": {"name": "r²SCAN, with Löwdin's projections of the states", "program": "our DFT code", "known_error": "In our tests on 61 crystals, our DFT code and VASP agreed within 0.05 eV on a centre and 1 point on a share nine times in ten, but another choice of orbitals often changes a share by 10 to 60% of itself, and typically moves a centre by 0.1 eV, or by 0.3 for an early metal's d and 0.7 for a metal's p."}, "notes": ["Our DFT code projects the states on free atoms' orbitals, made orthogonal by Löwdin's method, and our own script averages over energy, so counts and shares are approximate.", "A shell's centre is the mean energy of the middle 80% of its filled states, over all its element's atoms, and its marks are the means around their 10% and 90% points. Its count includes its share of the bonds, so a formally empty shell has one too.", "Energies are from the Fermi level, and states are counted down to −17 eV. A shell may have gaps between its marks, so its centre is a mean and needn't be a level. Weight in a distant band can pull a mark far out, and the centre too.", "Densities of states are of both spins, and are converged to about 5%, except beside narrow peaks and in dips. Those at the Fermi level are averaged over about 0.1 eV, so beside a steep edge they take in its tail.", "The rest of the states lies in shells that aren't named, such as most elements' outer s, or in no orbital, as between the atoms. Most metals' empty p shells aren't projected on, so their neighbours' counts and shares take in part of that weight."], "caution": "The crystal's structure or ground state is in some doubt; see the notes after the results.", "values": {"filled_shells": {"Ti 3d": {"electrons_per_atom": 2.8, "centre_eV": -2.04, "lower_mark_eV": -6.1, "upper_mark_eV": -0.3}, "V 3d": {"electrons_per_atom": 3.8, "centre_eV": -2.05, "lower_mark_eV": -5.5, "upper_mark_eV": -0.4}, "C 2p": {"electrons_per_atom": 3.3, "centre_eV": -3.87, "lower_mark_eV": -5.3, "upper_mark_eV": -2.3}}, "states_at_the_fermi_level_per_eV_per_atom": 0.62, "mean_states_per_eV_per_atom_in_ranges_from_the_fermi_level": {"−1.5 to 0 eV": 0.87, "−0.3 to 0 eV": 0.7, "0 to 0.3 eV": 0.71, "0 to 1.5 eV": 0.6}, "shares_at_the_fermi_level_percent": {"V 3d": 46, "Ti 3d": 42, "C 2p": 4, "the rest": 8}, "states_at_the_fermi_level_per_eV_per_atom_of_its_element": {"Ti 3d": 0.79, "V 3d": 0.86, "C 2p": 0.067}}, "structure": {"cell": {"a": 2.958, "c": 4.703}, "sites": [["Ti", "1a", 0, 0, 0], ["V", "1b", "1/3", "2/3", 0.4965], ["C", "1c", "2/3", "1/3", 0.2646]], "relaxed_in": "r²SCAN", "starting_structure": "a calculated one from the Alexandria database"}, "ground_state": {"method": "r²SCAN", "program": "our DFT code", "energy_above_hull_meV_per_atom": 97, "magnetic_order": "ferromagnetic"}, "notes_on_the_results": {"notes": ["Within 1.5 eV of the Fermi level the density of states, per eV and atom and averaged over about 0.1 eV, is highest (1.14) at −1.00 eV. It stays above half of that from −1.78 to +0.42 eV, which reaches beyond those 1.5 eV. Within 1.5 eV of the Fermi level it is lowest (0.46) at +0.70 eV.", "The remaining notes are on the crystal's structure and ground state.", "DFT often gives a metal weak moments that the real one lacks, so this one's may not be real."]}, "run_times": {"this_property": ["Our DFT code, r²SCAN single point with density of states (3 atoms, 1,568 k-points, 8,750-point k-mesh for the density of states, spin-polarised): 61 s on 4 vCPUs (AMD EPYC)."]}}